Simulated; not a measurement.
{"formula": "Ga2O3", "space_group": "C2/m", "property": "the electronic and static permittivities, Born charges and optical vibrations at Γ", "method": {"name": "the dielectric response, starting from the crystal as relaxed in r²SCANh", "program": "our DFT code", "run_in": "r²SCANh", "as_run": ["Our DFT code calculated the response to a field and the vibrations at Γ by perturbation theory in r²SCANh, for the relaxed crystal. The force constants come from a coarser k-mesh than usual, and are corrected by the change that r²SCAN shows between the two."], "by_quantity": ["birefringence: r²SCANh, of the electrons alone, at long wavelengths; in size", "refractive index: r²SCANh, of the electrons alone, at long wavelengths"], "in_general": "Perturbation theory gives the electronic permittivity and, except in most magnets, the Born charges. Where it can't take the ground state's functional, another stands in. Harmonic vibrations give the ions' part. Against measurements, r²SCAN's electronic permittivity was typically 5% off (HSE06's 2%), at worst 31% high or 66% low, and the top frequency 3%. Across 120 crystals, r²SCAN's static permittivity was typically 4% off below 20, and 21% above. Our DFT code gives the electrons' response and force constants. A repeat uses VASP. Our own scripts take slopes where runs give only forces or Berry phases, impose symmetry and sum rules, find the modes, and apply Gonze and Lee's formulas."}, "notes": ["Our DFT code calculated the response to a field and the vibrations at Γ by perturbation theory in r²SCANh, for the relaxed crystal. The force constants come from a coarser k-mesh than usual, and are corrected by the change that r²SCAN shows between the two."], "values": {"electronic_permittivity": 3.6, "static_permittivity": 10.6, "refractive_index": 1.898, "birefringence": 0.034, "lowest_optical_vibration_at_Γ_in_cm⁻¹": 113, "highest_vibration_at_Γ_without_the_longitudinal_shift_in_cm⁻¹": 777, "highest_vibration_at_Γ_with_the_longitudinal_shift_in_cm⁻¹": 807}, "structure": {"cell": {"a": 12.218, "b": 3.029, "c": 5.793, "beta": 103.82}, "sites": [["Ga", "4i", 0.0905, 0, 0.2947], ["Ga", "4i", 0.3413, 0, 0.1854], ["O", "4i", 0.164, 0, 0.6091], ["O", "4i", 0.1734, 0, 0.0636], ["O", "4i", 0.4963, 0, 0.7563]], "relaxed_in": "r²SCANh", "starting_structure": "a measured one from the Crystallography Open Database"}, "notes_on_the_results": {"notes": ["Electronic permittivity ε∞, with the ions held: 3.66 along b, and from 3.53 to 3.62 in the plane of a and c, with a mean of 3.60. Well below the gap and above the vibrations, the mean gives a refractive index of 1.898, and the birefringence is 0.034.", "Born charges in e, as means over directions: Ga1 +2.90 (principal values +2.64, +2.89 and +3.16), Ga2 +3.28, O1 −2.02 (principal values −2.48, −2.11 and −1.48), O2 −2.17 (principal values −2.48, −2.05 and −1.98), O3 −1.98 (principal values −2.31, −2.25 and −1.38).", "Static permittivity, with the ions free and the cell held: 10.1 along b, and from 9.69 to 11.9 in the plane of a and c, with a mean of 10.6. Of the 6.97 that the ions add to the mean, 1.81 comes from the vibration at 216 cm⁻¹ (kinetic energy 83% O and 17% Ga), 1.12 from that at 301 cm⁻¹ (92% O) and 1.04 from that at 436 cm⁻¹ (86% O and 14% Ga). The polar vibrations' mean frequency, weighted by what each adds and taken over inverse squares, is 299 cm⁻¹.", "Optical vibrations at Γ, without the longitudinal shift, run from 113 to 777 cm⁻¹, and number 27. The lowest one's kinetic energy is 90% Ga, and the highest one's 98% O. With the field that a long polar wave brings, the highest frequency in any direction is 807 cm⁻¹, and that vibration's kinetic energy is 86% O and 14% Ga."]}, "run_times": {"this_calculation": ["Our DFT code, r²SCANh DFPT Γ-point phonons with their ground state (10 atoms, 36 k-points): 9.8 min on 16 vCPUs (AMD EPYC).", "Our DFT code, r²SCAN DFPT Γ-point phonons with their ground state, 2 runs (10 atoms): 50 s (36 k-points) and 3.1 min (96 k-points) on 16 vCPUs.", "Our DFT code, r²SCANh single point (10 atoms, 24 k-points): 12 s on 16 vCPUs (AMD EPYC).", "Our DFT code, r²SCANh DFPT permittivity and Born charges with their ground state, 2 runs (10 atoms): 2.4 min (24 k-points) and 20 min (96 k-points) on 16 vCPUs (AMD EPYC).", "Together these used 9.6 vCPU-hours."]}}